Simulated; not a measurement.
{"formula": "NiPt5", "space_group": "P4/mmm", "property": "optical response and colour of a metal", "method": {"name": "r²SCAN", "program": "dft", "known_error": "In our tests on 21 metals, its reflectance near 633 nm missed the measured one by 4 percentage points in the median, but by 19 to 28 in copper, TiN and AuAl₂, and in an earlier test by 38 in VN."}, "notes": ["The spectrum is that of independent particles, without local fields or spin–orbit coupling. The free electrons' damping isn't calculated, but taken as 0.1 eV. The transitions between bands are smeared by 0.1 eV, and their lifetimes, which would smooth peaks and dips, are left out.", "A reflectance is a flat surface's at normal incidence, and the colour is that of its mirror reflection in daylight. They and ε are means over polarisations. The film is free-standing and has that mean ε, and the sunlight is AM1.5G. The sphere is far smaller than the wavelength, and a value for a range is a mean over photon energy.", "These are the figures of the magnetic order that is given, and can change much with that order. The plasma energy and colour can be far off if the moments are false.", "The lowest plasmon is taken as the first energy at which ε₁ rises through zero with an ε₂ under 2, or under 5 if that zero is sharp.", "The remaining notes are on the crystal's structure and ground state.", "r²SCAN can give a metal moments that are too large, or that the real one lacks, and can choose the wrong order."], "caution": "The crystal's structure or ground state is in some doubt; see the notes after the results.", "structure": {"cell": {"a": 2.756, "c": 11.534}, "sites": [["Ni", "1a", 0, 0, 0], ["Pt", "1d", 0.5, 0.5, 0.5], ["Pt", "2g", 0, 0, 0.326], ["Pt", "2h", 0.5, 0.5, 0.149]], "relaxed_in": "r²SCAN", "starting_structure": "a calculated one from the Alexandria database"}, "values": {"unscreened_plasma_energy_of_free_electrons_eV": 7.19, "least_unscreened_plasma_energy_over_polarisations_eV": 6.45, "polarisation_of_plasmon_and_onset": "across c", "lowest_plasmon_eV": null, "interband_onset_eV": null, "reflectance_percent": {"450 nm": 68, "550 nm": 72, "633 nm": 75, "650 nm": 75}, "permittivity_at_633_nm": {"ε1": -20, "ε2": 23}, "interband_ε2": {"0.5 eV": 110, "0.75 eV": 67, "1 eV": 43, "1.25 eV": 35, "1.5 eV": 30, "2 eV": 22, "3 eV": 12, "5 eV": 4.8}, "plasmonic_quality_−ε1/ε2_at_633_nm": 0.87, "colour_CIELAB": {"L*": 88, "a*": 0, "b*": 4, "C*": 4}, "sunlight_absorbed_by_an_opaque_piece_percent": 23, "daylight_through_a_10_nm_film_percent": 18, "width_of_hyperbolic_range_eV": 0.0, "absorption_of_a_small_sphere_in_water_um2_per_um3": {"400 to 700 nm": 12, "700 to 1350 nm": 2.4}, "mean_interband_ε2_from_800_to_2500_nm": 52}, "ground_state": {"method": "r²SCAN", "program": "dft", "energy_above_hull_meV_per_atom": 11, "magnetic_order": "ferromagnetic"}, "notes_on_the_results": {"notes": ["The free electrons' plasma energy is 7.19 eV (7.5 across c and 6.4 along c). The plasmon is given for light polarised across c, where the crystal conducts best. That polarisation's ε₁ first rises through zero at 6.28 eV, but with an ε₂ of 3.6 that is too damped to count as a plasmon. With such a loss a zero counts only if its width is under a fifth of its energy, and this one's width is 2.97 eV. That polarisation has no plasmon up to 24 eV.", "For light polarised across c, the ε₂ of the transitions between bands is already over 1 at 0.3 eV, the lowest energy that is looked at, so no onset is given.", "The absorption of a small sphere of it in water has no strong, clear peak between 0.5 and 5 eV, but rises to 109 μm² per μm³ by 5 eV. The sphere's plasmon needs ε₁ near −3.5 and a small ε₂.", "The remaining notes are on the crystal's structure and ground state.", "Another structure of this formula, one from Alexandria in space group Cmmm, lies 11 meV per atom below the crystal."]}, "run_times": {"this_property": ["r²SCAN single point with independent-particle optics (6 atoms, 1,296 k-points, 58 empty bands, spin-polarised): 90 min on 4 vCPUs (AMD EPYC)."]}}